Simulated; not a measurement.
{"formula": "La2Pd3AlSi4", "space_group": "P-4m2", "property": "optical response and colour of a metal", "method": {"name": "r²SCAN", "program": "dft", "known_error": "In our tests on 21 metals, its reflectance near 633 nm missed the measured one by 4 percentage points in the median, but by 19 to 28 in copper, TiN and AuAl₂, and in an earlier test by 38 in VN."}, "notes": ["The spectrum is that of independent particles, without local fields or spin–orbit coupling. The free electrons' damping isn't calculated, but taken as 0.1 eV. The transitions between bands are smeared by 0.1 eV, and their lifetimes, which would smooth peaks and dips, are left out.", "A reflectance is a flat surface's at normal incidence, and the colour is that of its mirror reflection in daylight. They and ε are means over polarisations. The film is free-standing and has that mean ε, and the sunlight is AM1.5G. The sphere is far smaller than the wavelength, and a value for a range is a mean over photon energy.", "r²SCAN misplaces the f levels of La, so the transitions from or to them are unreliable.", "The lowest plasmon is taken as the first energy at which ε₁ rises through zero with an ε₂ under 2, or under 5 if that zero is sharp. The strongest peak of energy loss can lie far higher. Over 8 eV ε₁ often grazes zero, so the plasmon can be many eV wide, and another zero could have counted. Its energy hasn't been tested against measurement."], "structure": {"cell": {"a": 4.23, "c": 10.333}, "sites": [["La", "2g", 0, 0.5, 0.2573], ["Pd", "1a", 0, 0, 0], ["Pd", "2g", 0, 0.5, 0.6186], ["Al", "1b", 0.5, 0.5, 0], ["Si", "1c", 0.5, 0.5, 0.5], ["Si", "1d", 0, 0, 0.5], ["Si", "2g", 0, 0.5, 0.859]], "relaxed_in": "r²SCAN", "starting_structure": "a calculated one from the Alexandria database"}, "values": {"unscreened_plasma_energy_of_free_electrons_eV": 4.45, "least_unscreened_plasma_energy_over_polarisations_eV": 2.45, "polarisation_of_plasmon_and_onset": "across c", "lowest_plasmon_eV": 15.19, "interband_onset_eV": null, "reflectance_percent": {"450 nm": 46, "550 nm": 48, "633 nm": 47, "650 nm": 47}, "permittivity_at_633_nm": {"ε1": 2.5, "ε2": 15}, "interband_ε2": {"0.5 eV": 48, "0.75 eV": 28, "1 eV": 19, "1.25 eV": 17, "1.5 eV": 19, "2 eV": 15, "3 eV": 14, "5 eV": 8.2}, "colour_CIELAB": {"L*": 74, "a*": -1, "b*": 2, "C*": 2}, "sunlight_absorbed_by_an_opaque_piece_percent": 46, "daylight_through_a_10_nm_film_percent": 28, "width_of_hyperbolic_range_eV": 0.0, "absorption_of_a_small_sphere_in_water_um2_per_um3": {"400 to 700 nm": 16, "700 to 1350 nm": 7.2}, "mean_interband_ε2_from_800_to_2500_nm": 23}, "ground_state": {"method": "r²SCAN", "program": "dft", "energy_above_hull_meV_per_atom": 36, "magnetic_order": "none"}, "notes_on_the_results": {"notes": ["The free electrons' plasma energy is 4.45 eV (5.2 across c and 2.5 along c). The plasmon is given for light polarised across c, where the crystal conducts best. That polarisation's ε₁ first rises through zero at 1.79 eV, but with an ε₂ of 15 that is too damped to count as a plasmon. The lowest zero that is sharp, or has little loss, is the plasmon at 15.19 eV.", "For light polarised across c, the ε₂ of the transitions between bands is already over 1 at 0.3 eV, the lowest energy that is looked at, so no onset is given. A clear window, in which it stays under 1 just above the plasmon, is looked for only where the plasmon lies under 5 eV.", "The absorption of a small sphere of it in water has no strong, clear peak between 0.5 and 5 eV, but rises to 56 μm² per μm³ by 5 eV. The sphere's plasmon needs ε₁ near −3.5 and a small ε₂.", "From 3.02 eV to 4.19 eV, ε₁ is negative for one polarisation and positive for another, and that is the widest of several such stretches. But to count as hyperbolic it has to be larger in size than ε₂ in both, and no such range is 0.05 eV wide. Within that stretch it comes nearest at 3.59 eV, where ε is −1.3 + 10i across c and 1.5 + 12i along c."]}, "run_times": {"this_property": ["r²SCAN single point with independent-particle optics (10 atoms, 300 k-points, 75-point k-mesh for the optics, 143 bands, k·p interpolation between the k-points): 43 s on 4 vCPUs (AMD EPYC)."]}}